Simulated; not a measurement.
{"formula": "KTlBaF6", "space_group": "P-31c", "property": "refractive index and optical absorption", "method": {"name": "r²SCAN by independent particles, moved to HSE06's gap, without excitons, local fields, phonons or spin–orbit coupling", "program": "dft", "known_error": "In our tests on 54 crystals with direct gaps over 1.2 eV, it missed the refractive index measured below the gap by 3% on average, while Abbe numbers were about a quarter too high, and absorption near the edge was often only half the measured."}, "notes": ["If p, d or f levels of Tl form a band edge, spin–orbit coupling mixes them, which can brighten a weak or forbidden transition, though not one that parity forbids.", "The onsets rest on HSE06's gap, which is too narrow in such halides, and leave out excitons, which lower a real edge and so take back part of that error. In our tests on five, that gap lay from 1.5 eV under the measured edge of absorption to 0.3 above it.", "The remaining notes are on the crystal's structure and ground state.", "The gap of a halide in r²SCAN is typically 25 to 35% too narrow, by our tests."], "structure": {"cell": {"a": 6.308, "c": 10.481}, "sites": [["K", "2c", "1/3", "2/3", 0.25], ["Tl", "2d", "2/3", "1/3", 0.25], ["Ba", "2b", 0, 0, 0], ["F", "12i", 0.0533, 0.3704, 0.636]], "relaxed_in": "r²SCAN", "starting_structure": "a calculated one from the Alexandria database"}, "values": {"refractive_index_at_long_wavelengths": 1.47, "electronic_permittivity": 2.16, "refractive_index_at_589_nm": 1.48, "refractive_index_at_589_nm_by_polarisation": {"across c": 1.49, "along c": 1.47}, "birefringence_at_long_wavelengths": 0.016, "birefringence_at_589_nm": 0.017, "abbe_number": 55, "onset_of_direct_absorption_at_1_per_μm_eV": 6.16, "onset_above_band_gap_eV": 0.4, "onset_of_direct_absorption_at_10_per_μm_eV": 6.66, "direct_absorption_at_589_nm_per_μm": 0, "efficiency_of_an_ideal_solar_cell_0.5_μm_thick_by_direct_absorption_percent": 0.0}, "ground_state": {"method": "r²SCAN", "program": "dft", "energy_above_hull_meV_per_atom": 85, "magnetic_order": "none"}, "notes_on_the_results": {"notes": ["Every transition is moved up by 1.27 eV, which makes the least direct gap 5.77 eV, as in HSE06. That is also its band gap.", "The transition across r²SCAN's least direct gap, at Γ, is weak: its Kane energy 2|p|²/m is 0.03 eV, as a mean over polarisations (0.05 across c and 0.00 along c). That is summed over the 2 transitions within about 0.03 eV of the lowest. The first transition at that point whose mean Kane energy is 1 eV or more lies 0.75 eV higher.", "Direct absorption that is under 1 per μm, but can still matter in a thick piece, begins at the least direct gap of 5.77 eV.", "The polarisations' onsets lie close together: their spread, from where one reaches 1 per μm to where all do, is 0.02 eV.", "Up to 13 eV, the mean ε₂, smoothed by 0.1 eV, has peaks of 2.2 at 7.1 eV, 2.8 at 8.3 eV and 1.6 at 11.3 eV."]}, "run_times": {"this_property": ["HSE06 single point with band energies (18 atoms, 18 k-points, bands at 4 k-points): 73 s on 16 vCPUs (Intel Xeon).", "r²SCAN single point with independent-particle optics (18 atoms, 48 k-points, 154 bands, k·p interpolation between the k-points): 52 s on 4 vCPUs (Intel Xeon).", "r²SCAN single point with independent-particle optics (18 atoms, 48 k-points, 1 k-point for the optics, 47 empty bands): 18 s on 4 vCPUs (Intel Xeon).", "Together these used 24 vCPU-minutes."]}}